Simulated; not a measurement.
{"film": "amorphous In–Ga–Zn oxide (In:Ga:Zn = 1:4:1)", "defect": "one added H", "method": "Plane-wave PAW DFT in VASP 6.6.1, with the potentials In_d, Ga_d_GW, Zn, O and H, at 450 eV, in a periodic amorphous cell of about 72 metal atoms, made self-consistent at the one k-point (¼, ¼, ¼). Each run begins with a rough one in PBEsol, which in a charged cell gives a BRMIX warning, as it starts from neutral atoms. Every run is a single point at a structure that r²SCAN relaxed in our DFT code, in a cell that a learned potential had quenched. A defect's structure is a minimum from a search about one site. It needn't be the lowest there, nor its charge the stable one. The cell has one defect for about 100 O, and a uniform background cancels any charge. Its O are matched to the perfect film's by the least movement, which also names any vacant site, and a distance from the defect is from the nearest of that site and its H. r²SCAN and LAK are meta-GGAs, and HSE06 is a screened hybrid. A quadrupole coupling, as NMR sees it, is C_Q = eQV_zz/h, where V_zz is the largest principal value in size of the electric field gradient at the nucleus, with the atoms at rest and no spin. η is that tensor's asymmetry, from 0 to 1, and near 1 the sign of C_Q means little. Q is 2.85783 for ²H, −25.58 for ¹⁷O, 772 for ¹¹⁵In, 107 for ⁷¹Ga and 122 for ⁶⁷Zn, in mb (Pyykkö, Mol. Phys. 116, 1328, 2018), the last good to 8%. The cores are frozen, so their polarisation is left out. The atoms described are any H, any hydroxyl's O, the nearest metal to any H on metal and, where electrons are trapped, the nearby metal or pair of metals whose spheres gain most s electrons in r²SCAN. Beside an H, those must also match the metals that hold the electrons in our DFT code. If that leaves no O or no metal, the most changed one is added, which is that within 4 Å whose 1s level the defect moves most, up or down. In, Ga and Zn count as bonded to O within 2.65, 2.35 and 2.5 Å, and to H within 2.45, 2.2 and 2.25, and H to O within 1.3.", "film's_making": "The film is modelled by 8 cubic, periodic and stoichiometric cells of 174 atoms, with no surface and no hydrogen of their own. A learned potential cooled each from a melt, at 10 K/ps from 1,900 to 700 K, at no pressure. r²SCAN relaxed the cells to zero pressure, though a cube keeps a shear stress of about 1 GPa, and aged them: it put a vacancy (neutral, and +2) or a proton at each O, or a hydride beside each metal atom, relaxed, undid that and relaxed again, and kept any form that was over 0.04 eV lower with no O–O or metal–metal bond. A wider search can still find lower ones. A sputtered or ALD film isn't made so, and its structure may differ.", "known_errors": "Against PySCF's r²SCAN with all electrons in 11 small molecules, the gradients at In, Ga and Zn were on average 10 to 12% too small with the usual potentials, and 2 to 4% with semicore ones, which free the next s and p shells. With either they were about 4% too small at O, and 3% too large at H. In four cells of amorphous InGaZnO₄, semicore potentials raised In's by 10%, Ga's by 9% and Zn's by 4%. No value here is corrected for that. In five defects' cells with the usual potentials, a cutoff of 600 eV or four k-points moved an element's in r²SCAN by under 1% on average. No larger cell was tried, and no second code has repeated a film.", "lab_check": "Against seven measured couplings of Zn, Ga and O in crystalline oxides and hydroxides, r²SCAN's median miss was 20%, which misses our bar of 15%, LAK's 20% and HSE06's 18%. r²SCAN's were 20 to 26% too small at three Ga, 43% at the one Zn, and up to 17% too large at three O. With semicore potentials, which we tried afterwards, its median miss was 18%. We found none at In or H, or in a film.", "series": "Quadrupole couplings: added H atoms in amorphous In–Ga–Zn oxide (In:Ga:Zn = 1:4:1)", "cell": {"name": "cell 4, site 159", "atoms_with_no_defect": "In12 Ga48 Zn12 O102", "side_Å": 12.87, "film's_density_g/cm³": 5.53}, "charge": "−1", "hydrogen_is": "H on metal", "atoms_within_4_Å_of_the_defect_or_described_below,_by_their_numbers_in_this_cell,_xyz_in_Å": "H 174: 0.00 0.00 0.00; In 1: 0.29 -0.57 -1.62; O 96: -0.02 0.36 2.37; O 119: 2.08 1.35 0.02; Ga 35: -1.27 1.50 1.64; O 98: -0.35 1.78 -1.90; O 163: -0.29 -2.46 -1.02; In 3: 2.02 0.24 1.76; O 90: -2.57 0.86 0.47; Ga 32: 0.84 2.57 -0.66; Zn 66: -2.20 1.14 -1.40; O 132: -0.33 2.82 0.72; O 120: -1.93 -0.60 -2.32; O 159: 2.41 -1.36 -1.43; O 95: 2.26 -1.90 1.42; In 4: 1.41 -3.20 -0.11; Ga 19: -0.01 -0.92 3.69; O 81: 0.51 -0.36 -3.78; O 154: -1.02 -2.26 2.94; In 9: 3.74 0.54 -0.92", "about_this_form": ["This form came from a search for H on metal, which usually isn't the lowest at this charge: in r²SCAN a hydroxyl beside a metal–metal bond is often lower."], "nuclei": [{"nucleus": "²H of atom 174", "is": "an H on metal", "neighbours_(and_how_many_O_each_metal_has)": "In at 1.75 Å (5 O); nearest O at 2.40 and 2.48 Å", "C_Q_MHz": {"r²SCAN": 0.058, "LAK": 0.061, "HSE06": 0.058}, "η": {"r²SCAN": 0.1, "LAK": 0.1, "HSE06": 0.1}}, {"nucleus": "¹⁷O of atom 119", "is": "the most changed O within 4 Å", "neighbours_(and_how_many_O_each_metal_has)": "Ga at 1.86 Å (4 O), In at 2.07 Å (5 O), In at 2.08 Å (6 O)", "from_the_defect_Å": 2.48, "in_the_perfect_film": "Ga at 1.91 Å (4 O), In at 2.15 Å (6 O), In at 2.18 Å (6 O), In at 2.41 Å (6 O)", "moved_from_there_Å": 0.62, "in_the_perfect_film_in_r²SCAN": {"C_Q_MHz": -2.11, "η": 0.33}, "C_Q_MHz": {"r²SCAN": 5.86, "LAK": 5.45, "HSE06": 6.11}, "η": {"r²SCAN": 0.46, "LAK": 0.47, "HSE06": 0.45}}, {"nucleus": "¹¹⁵In of atom 1", "is": "the nearest metal to an H on metal", "neighbours": "O at 2.07, 2.17, 2.27, 2.32 and 2.46 Å; H at 1.75 Å; nearest metal Ga at 2.98 Å", "from_the_defect_Å": 1.75, "in_the_perfect_film": "O at 2.03, 2.13, 2.22, 2.26, 2.41 and 2.41 Å; nearest metal Ga at 3.00 Å", "moved_from_there_Å": 0.21, "in_the_perfect_film_in_r²SCAN": {"C_Q_MHz": -252, "η": 0.39}, "C_Q_MHz": {"r²SCAN": -281, "LAK": -280, "HSE06": -295}, "η": {"r²SCAN": 0.87, "LAK": 0.86, "HSE06": 0.86}}], "other_atoms_within_4_Å": {"columns": "the atom (and its neighbours), its distance from the defect in Å, C_Q in MHz in the perfect film in r²SCAN, the same here in r²SCAN, LAK and HSE06, and η here in r²SCAN", "rows": ["O 96 (InGa2) 2.40 5.50 5.69 5.29 5.92 0.56", "Ga 35 (4 O) 2.56 -8.4 -8.1 -8.1 -8.3 0.16", "O 98 (InGa2Zn) 2.63 2.69 3.00 -2.83 3.14 0.99", "O 163 (In3) 2.68 3.83 3.03 -2.75 3.27 0.96", "In 3 (5 O, was 6 O) 2.68 -164 -115 -113 -122 0.72", "O 90 (Ga2Zn) 2.75 5.38 5.43 5.05 5.64 0.64", "Ga 32 (4 O) 2.78 -24.4 21.6 21.6 22.1 0.85", "Zn 66 (4 O) 2.84 21.8 14.7 14.9 14.9 0.27", "O 132 (Ga2Zn) 2.93 6.04 6.09 5.66 6.31 0.53", "O 120 (InGaZn2) 3.07 3.41 3.46 3.33 3.53 0.58", "O 159 (In3Ga) 3.11 -2.57 -2.79 -2.71 -2.86 0.35", "O 95 (In2GaZn) 3.28 2.00 2.14 2.06 2.27 0.73", "In 4 (6 O) 3.50 181 -174 -173 -186 0.85", "Ga 19 (4 O) 3.80 13.2 -12.6 -12.5 -13.1 0.77", "O 81 (InGa2) 3.83 6.52 6.61 6.32 6.74 0.51", "O 154 (Ga3) 3.84 5.83 5.76 5.36 5.93 0.36", "In 9 (6 O) 3.89 163 226 226 238 0.92"]}, "run_times": ["r²SCAN ground state, with core levels and field gradients, in VASP, 2 runs (174 to 175 atoms): 606 to 909 s each on 16 vCPUs (AMD EPYC, Intel Xeon).", "LAK ground state, with core levels and field gradients, in VASP (175 atoms): 1,674 s on 16 vCPUs (Intel Xeon).", "HSE06 ground state, with core levels and field gradients, in VASP (175 atoms): 2,697 s on 16 vCPUs (AMD EPYC)."]}